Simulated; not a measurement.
{"formula": "Sc3Co2", "space_group": "P-3m1", "property": "orbital make-up of the electronic states", "method": {"name": "r²SCAN, with Löwdin's projections of the states", "program": "our DFT code", "known_error": "In our tests on 61 crystals, our DFT code and VASP agreed within 0.05 eV on a centre and 1 point on a share nine times in ten, but another choice of orbitals often changes a share by 10 to 60% of itself, and typically moves a centre by 0.1 eV, or by 0.3 for an early metal's d and 0.7 for a metal's p."}, "notes": ["Our DFT code projects the states on free atoms' orbitals, made orthogonal by Löwdin's method, and our own script averages over energy, so counts and shares are approximate.", "A shell's centre is the mean energy of the middle 80% of its filled states, over all its element's atoms, and its marks are the means around their 10% and 90% points. Its count includes its share of the bonds, so a formally empty shell has one too.", "Energies are from the Fermi level, and states are counted down to −12 eV, or −17 for Sc 3d. A shell may have gaps between its marks, so its centre is a mean and needn't be a level. Weight in a distant band can pull a mark far out, and the centre too.", "Densities of states are of both spins, and are converged to about 5%, except beside narrow peaks and in dips. Those at the Fermi level are averaged over about 0.1 eV, so beside a steep edge they take in its tail.", "The rest of the states lies in shells that aren't named, such as most elements' outer s, or in no orbital, as between the atoms. Most metals' empty p shells aren't projected on, so their neighbours' counts and shares take in part of that weight.", "The d shell of Sc is wide enough to take in part of the neighbours' states, so its weight in the filled states and at the Fermi level can be too high.", "The remaining notes are on the crystal's structure and ground state.", "r²SCAN puts the magnetic metals Cr, Fe and Co too low in energy beside many of their compounds, so one that has been made can seem unstable, most of all where that element is among its competing phases.", "r²SCAN can give a metal moments that are too large, or that the real one lacks, and can choose the wrong order."], "caution": "The crystal's structure or ground state is in some doubt; see the notes after the results.", "structure": {"cell": {"a": 4.378, "c": 5.385}, "sites": [["Sc", "1a", 0, 0, 0], ["Sc", "2d", "1/3", "2/3", 0.337], ["Co", "2d", "1/3", "2/3", 0.8502]], "relaxed_in": "r²SCAN", "starting_structure": "a calculated one from the Alexandria database"}, "values": {"filled_shells": {"Sc 3d": {"electrons_per_atom": 1.9, "centre_eV": -1.39, "lower_mark_eV": -2.9, "upper_mark_eV": -0.3}, "Co 3d": {"electrons_per_atom": 8.0, "centre_eV": -1.45, "lower_mark_eV": -2.4, "upper_mark_eV": -0.6}}, "states_at_the_fermi_level_per_eV_per_atom": 0.65, "mean_states_per_eV_per_atom_in_ranges_from_the_fermi_level": {"−1.5 to 0 eV": 1.75, "−0.3 to 0 eV": 0.84, "0 to 0.3 eV": 0.46, "0 to 1.5 eV": 0.66}, "shares_at_the_fermi_level_percent": {"Sc 3d": 57, "Co 3d": 21, "the rest": 22}, "states_at_the_fermi_level_per_eV_per_atom_of_its_element": {"Sc 3d": 0.61, "Co 3d": 0.34}}, "ground_state": {"method": "r²SCAN", "program": "our DFT code", "energy_above_hull_meV_per_atom": 153, "magnetic_order": "antiferromagnetic"}, "notes_on_the_results": {"notes": ["Within 1.5 eV of the Fermi level the density of states, per eV and atom and averaged over about 0.1 eV, is highest (2.46) at −1.20 eV. It stays above half of that from −2.53 to −0.38 eV, which reaches beyond those 1.5 eV. Within 1.5 eV of the Fermi level it is lowest (0.43) at +0.15 eV.", "The remaining notes are on the crystal's structure and ground state.", "Another structure of this formula, one built by analogy in space group Pnnm, lies 40 meV per atom below the crystal.", "In its magnetic order, a distortion strains the crystal by up to 0.6%, which is averaged out in the structure that is given."]}, "run_times": {"this_property": ["Our DFT code, r²SCAN single point with density of states (10 atoms, 9×9×9 k-mesh, 17×17×17 k-mesh for the density of states, spin-polarised): 4.2 min on 16 vCPUs (Intel Xeon)."]}}